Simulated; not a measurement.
{"formula": "LiAg2Cl6", "space_group": "P2_1/c", "property": "electric field gradients and quadrupole couplings", "method": {"name": "r²SCAN+rVV10", "program": "dft", "known_error": "In our tests on 74 crystals, 83 quadrupole couplings of various elements lay typically 10% from the measured ones, and within 25% four times in five, though small ones can be far off."}, "notes": ["The gradients are for atoms at rest. Vzz is the tensor's principal value of largest size. A coupling is the size of eQVzz/h, for the isotope's tabulated quadrupole moment Q (Stone, IAEA, INDC(NDS)-0833, 2021). A site's number counts its element's sites in the structure's order."], "caution": "Some of these results are doubtful; see the notes after them.", "values": {"sites": {"Li": {"Vzz_1e21_V_per_m2": 0.17, "asymmetry": 0.16, "isotope": "7Li", "quadrupole_coupling_size_MHz": 0.164, "highest_NQR_line_MHz": 0.082}, "Ag": {"Vzz_1e21_V_per_m2": -9.27, "asymmetry": 0.09}, "Cl1": {"Vzz_1e21_V_per_m2": 24.3, "asymmetry": 0.22, "Vzz_axis": "towards a neighbouring Ag", "isotope": "35Cl", "quadrupole_coupling_size_MHz": 47.9, "highest_NQR_line_MHz": 24.2}, "Cl2": {"Vzz_1e21_V_per_m2": 22.3, "asymmetry": 0.08, "Vzz_axis": "towards a neighbouring Ag", "isotope": "35Cl", "quadrupole_coupling_size_MHz": 44.1, "highest_NQR_line_MHz": 22.1}, "Cl3": {"Vzz_1e21_V_per_m2": 22.3, "asymmetry": 0.64, "Vzz_axis": "at 24° to its shortest bond (to Ag)", "isotope": "35Cl", "quadrupole_coupling_size_MHz": 44.1, "highest_NQR_line_MHz": 23.5}}}, "structure": {"cell": {"a": 6.162, "b": 5.638, "c": 12.426, "beta": 111.3}, "sites": [["Li", "2a", 0, 0, 0], ["Ag", "4e", 0.3327, 0.0239, 0.8299], ["Cl", "4e", 0.039, 0.7314, 0.3456], ["Cl", "4e", 0.3031, 0.2441, 0.9875], ["Cl", "4e", 0.3617, 0.7044, 0.17]], "relaxed_in": "r²SCAN+rVV10", "starting_structure": "a calculated one from the Alexandria database"}, "ground_state": {"method": "r²SCAN+rVV10", "program": "dft", "energy_above_hull_meV_per_atom": 46, "magnetic_order": "none"}, "notes_on_the_results": {"notes": ["By Löwdin's projections, Cl1's p orbital along the axis of Vzz holds 1.58 electrons, and the two across it 1.95 each on average; Cl2's p orbital along the axis of Vzz holds 1.58 electrons, and the two across it 1.94 each on average; Cl3's p orbital along the axis of Vzz holds 1.59 electrons, and the two across it 1.91 each on average. These counts move charge from anions to cations, so they compare only between sites with like neighbours, and to about 0.03 electron. In our tests such counts followed large changes of a gradient, but not always those of about 10%.", "At Li and Ag, a coarser mesh of k-points may change the gradient by up to a quarter, or by 0.04 × 10²¹ V/m² where it is small.", "The remaining notes are on the crystal's structure and ground state.", "The crystal's strongest bonds, judged by their lengths, formed layers before its relaxation, and now form a three-dimensional network.", "By the formula's charges, there are holes on its Ag or its anions, which r²SCAN+rVV10 may spread too far. So the real crystal may have moments or a gap, as most other salts with such holes do in our calculations."]}, "run_times": {"this_property": ["r²SCAN+rVV10 single point with electric field gradients, 2 runs (18 atoms): 20 s (224 k-points) and 47 s (512 k-points) on 16 vCPUs (Intel Xeon).", "r²SCAN+rVV10 single point (18 atoms, 224 k-points): 29 s on 16 vCPUs (Intel Xeon).", "Together these used 26 vCPU-minutes."]}}